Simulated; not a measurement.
{"formula": "SiC", "space_group": "R3m", "property": "doping limits", "method": {"name": "r²SCAN supercells of the charged native defects, at one k-point, corrected for their size, and set against HSE06's band edges", "program": "VASP 6.6.1, with our DFT code for the band edges and the permittivity, and pydefect 0.10.1 for the correction", "known_error": "Where two crystals' limits differed by 0.75 eV or more, the one with the lower value had reached the higher measured carrier density in 26 of 26 p-type pairs, mostly against three oxides, and 36 of 47 n-type ones, and in wide gaps the limits can be too hopeful by 0.7 eV or more."}, "notes": ["A limit is the Fermi level at which the first of these native defects costs nothing, and says nothing of whether a dopant dissolves or is shallow.", "The remaining notes are on the crystal's structure and ground state.", "The gap in r²SCAN is typically 20 to 30% too narrow, by our tests."], "values": {"host_band_gap_eV": 2.74, "p_type_limit_above_valence_band_eV": -0.53, "n_type_limit_below_conduction_band_eV": -1.74, "growth_for_these_limits": "the best for each doping"}, "structure": {"cell": {"a": 3.079, "c": 52.864}, "sites": [["Si", "3a", 0, 0, 0], ["Si", "3a", 0, 0, 0.0953], ["Si", "3a", 0, 0, 0.2381], ["Si", "3a", 0, 0, 0.381], ["Si", "3a", 0, 0, 0.5238], ["Si", "3a", 0, 0, 0.6191], ["Si", "3a", 0, 0, 0.8095], ["C", "3a", 0, 0, 0.0357], ["C", "3a", 0, 0, 0.131], ["C", "3a", 0, 0, 0.2739], ["C", "3a", 0, 0, 0.4168], ["C", "3a", 0, 0, 0.5595], ["C", "3a", 0, 0, 0.6548], ["C", "3a", 0, 0, 0.8453]], "relaxed_in": "r²SCAN", "starting_structure": "a calculated one from the Materials Project"}, "ground_state": {"method": "r²SCAN", "program": "our DFT code", "energy_above_hull_meV_per_atom": 0, "magnetic_order": "none"}, "notes_on_the_results": {"notes": ["The limits are from vacancies of Si and C; interstitial Si and C. Of the sites of Si and C, only three each were calculated. Net charges are in brackets, with any spin. With its electrons paired, each is taken at its usual charges, or, if it has none, at growing charges of both signs, up to one that is too great for it, and beyond 4 only as far as its ions' full charges lead. Unpaired electrons are tried where one of those states has a level for them. A listed state needn't be the defect's stable one anywhere in the gap, and at a high charge may include carriers that the host traps beside it. The supercell has 126 atoms, and its images lie 9.2 Å apart. There, at one mean-value k-point, away from Γ, VASP relaxed 57 defect structures with PBEsol, and then, with r²SCAN, each defect's best at each charge that it held. A relaxation stops, often at its first step in the second functional, once it is predicted to gain under 4 meV more in the first or 8 meV in the second, and that gain is counted. One that runs out of steps may have up to 50 meV left. The size correction (after Kumagai and Oba) uses a static permittivity of 9.8 to 10.2 by axis.", "Aligned by the mean electrostatic potential, HSE06's valence-band top lies 0.49 eV below r²SCAN's, and its conduction-band bottom 0.02 eV above r²SCAN's, whose gap is 2.22 eV with the supercell's settings. The chemical potentials are bounded by the crystal's competing phases, calculated in our DFT code with r²SCAN at 0 K. Any lower form of its own formula is ignored.", "p-type limit: −0.53 eV, counted from the valence-band top into the gap, and so inside the band. Only with the Fermi level there would the C vacancy (2+) cost nothing. This is in the growth that favours p-type doping most, with chemical potentials, counted from the elements at 0 K, of −0.60 eV for Si and 0.00 eV for C, in equilibrium with elemental C.", "In that growth, with the Fermi level at the valence-band top, the formation energies, in the order in which the donors would pin it, are 1.05 eV for the C vacancy (2+), 3.29 eV for interstitial Si (4+), 5.54 eV for interstitial C (4+), 4.65 eV for interstitial Si (3+, spin 1/2), 5.44 eV for interstitial C (3+, spin 1/2), 4.04 eV for interstitial C (2+), 2.78 eV for the C vacancy (+, spin 1/2) and 4.83 eV for interstitial C (+, spin 1/2). Where a defect costs more at a greater charge, by these energies it never takes that charge with the Fermi level in the gap. Around the C vacancy (2+), its 4 nearest Si (at first 1.89 Å away) move about 0.15 Å outwards.", "n-type limit: −1.74 eV, counted from the conduction-band bottom into the gap, and so inside the band. Only with the Fermi level there would the Si vacancy (4−) cost nothing. This is in the growth that favours n-type doping most, with chemical potentials, counted from the elements at 0 K, of 0.00 eV for Si and −0.60 eV for C, in equilibrium with elemental Si.", "In that growth, with the Fermi level at the conduction-band bottom, the formation energies, in the order in which the acceptors would pin it, are 6.97 eV for the Si vacancy (4−), 6.09 eV for the Si vacancy (3−, spin 1/2), 4.45 eV for the C vacancy (2−), 5.78 eV for the Si vacancy (2−, spin 1), 7.53 eV for interstitial C (2−), 4.29 eV for the C vacancy (−, spin 1/2), 6.08 eV for the Si vacancy (−, spin 3/2) and 7.17 eV for interstitial C (−, spin 1/2). Where a defect costs more at a greater charge, by these energies it never takes that charge with the Fermi level in the gap. Around the Si vacancy (4−), its 4 nearest C (at first 1.89 Å away) move about 0.15 Å outwards.", "HSE06 often falls short in a gap this wide. DD-RSH-CAM, a hybrid whose exact exchange follows the crystal's screening in r²SCAN, puts the band edges 3.0 eV apart, by our DFT code and without spin–orbit coupling. With its edges in place of HSE06's, the same defects would give a p-type limit of −0.47 eV and an n-type limit of −1.58 eV. In our tests on four oxides and nitrides, published n-type limits lay within about 0.2 eV of DD-RSH-CAM's, and three p-type ones between the two hybrids'.", "The C vacancy (4+) and the C vacancy (3+) are left out, since each doesn't hold that charge here, and takes electrons from the valence band or from distant atoms. The C vacancy (4−), the C vacancy (3−), interstitial C (4−) and interstitial C (3−) are left out, since each doesn't hold that charge here, and gives electrons to the conduction band or to distant atoms. Whether a defect holds a charge was tested only in PBEsol or r²SCAN, so a state that is left out might be held with the Fermi level between r²SCAN's band edge and HSE06's. The p-type limit lies beyond r²SCAN's own band edge, so such a state could pin the Fermi level sooner. Far inside a band, a charge state that wasn't calculated can form first. So may one that the defect doesn't hold at the band's edge. Such a limit can therefore be too hopeful, by up to about 1 eV."]}, "run_times": {"this_property": ["Our DFT code, r²SCAN single point (14 atoms, 64 k-points): 6 s on 4 vCPUs (AMD EPYC).", "Our DFT code, HSE06 single point with band energies (14 atoms, 64 k-points, bands at 1 k-point): 23 s on 16 vCPUs (AMD EPYC).", "Our DFT code, r²SCAN single point with band energies (14 atoms, 169 k-points, bands at 4 k-points): 10 s on 4 vCPUs (AMD EPYC).", "Our DFT code, r²SCAN DFPT Γ-point phonons, permittivity and Born charges with their ground state (14 atoms, 64 k-points, further k-points of its own for the field's response): 23 s on 16 vCPUs (AMD EPYC).", "pydefect, finite-size charge corrections, 75 runs: 2 to 5 s each on 4 vCPUs, summing to 3.8 min.", "Our DFT code, r²SCAN DFPT permittivity and Born charges with their ground state (14 atoms, 64 k-points, further k-points of its own for the field's response): 12 s on 16 vCPUs (AMD EPYC).", "Our DFT code, RPA@r²SCAN dielectric matrix at one q-point with its ground state (14 atoms, 16 k-points, 1,298 empty bands, 150 eV screening cutoff): 26 s on 16 vCPUs (AMD EPYC).", "Our DFT code, DD-RSH-CAM single point (14 atoms, 64 k-points): 18 s on 16 vCPUs (AMD EPYC).", "Our DFT code, DD-RSH-CAM's screened stand-in single point with band energies (14 atoms, 64 k-points, bands at 1 k-point): 25 s on 16 vCPUs (AMD EPYC).", "Its runs, timed or not, include those on the perfect crystal, and any on an element, but not those behind its hull of competing phases."]}}